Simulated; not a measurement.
{"formula": "CaSnSiO5", "space_group": "C2/c", "property": "the electronic and static permittivities, Born charges and optical vibrations at Γ", "method": {"name": "the dielectric response, starting from the crystal as relaxed in BLYP", "program": "our DFT code", "run_in": "BLYP", "as_run": ["Our DFT code calculated the response to a field and the vibrations at Γ by perturbation theory in BLYP, for the relaxed crystal."], "by_quantity": ["birefringence: BLYP, of the electrons alone, at long wavelengths; in size", "refractive index: BLYP, of the electrons alone, at long wavelengths"], "in_general": "Perturbation theory gives the electronic permittivity and, except in most magnets, the Born charges. Where it can't take the ground state's functional, another stands in. Harmonic vibrations give the ions' part. Against measurements, r²SCAN's electronic permittivity was typically 5% off (HSE06's 2%), at worst 31% high or 66% low, and the top frequency 3%. Across 120 crystals, r²SCAN's static permittivity was typically 4% off below 20, and 21% above. Our DFT code gives the electrons' response and force constants. A repeat uses VASP. Our own scripts take slopes where runs give only forces or Berry phases, impose symmetry and sum rules, find the modes, and apply Gonze and Lee's formulas."}, "notes": ["Our DFT code calculated the response to a field and the vibrations at Γ by perturbation theory in BLYP, for the relaxed crystal."], "values": {"electronic_permittivity": 3.44, "static_permittivity": 18.8, "refractive_index": 1.855, "birefringence": 0.05, "lowest_optical_vibration_at_Γ_in_cm⁻¹": 22, "highest_vibration_at_Γ_without_the_longitudinal_shift_in_cm⁻¹": 885, "highest_vibration_at_Γ_with_the_longitudinal_shift_in_cm⁻¹": 942}, "structure": {"cell": {"a": 6.884, "b": 9.042, "c": 7.342, "beta": 113.93}, "sites": [["Ca", "4e", 0, 0.3354, 0.25], ["Sn", "4a", 0, 0, 0], ["Si", "4e", 0, 0.6794, 0.25], ["O", "4e", 0, 0.0875, 0.25], ["O", "8f", 0.1051, 0.2158, 0.627], ["O", "8f", 0.1749, 0.4364, 0.9068]], "relaxed_in": "BLYP", "starting_structure": "a measured one from the Crystallography Open Database"}, "notes_on_the_results": {"notes": ["Electronic permittivity ε∞, with the ions held: 3.53 along b, and from 3.35 to 3.45 in the plane of a and c, with a mean of 3.44. Well below the gap and above the vibrations, the mean gives a refractive index of 1.855, and the birefringence is 0.050.", "Born charges in e, as means over directions: Ca +2.49 (principal values +2.13, +2.46 and +2.89), Sn +4.14, Si +3.26 (principal values +3.00, +3.15 and +3.65), O1 −1.95 (principal values −2.60, −1.98 and −1.27), O2 −1.97 (principal values −2.77, −1.64 and −1.49), O3 −2.01 (principal values −2.97, −1.68 and −1.37).", "Static permittivity, with the ions free and the cell held: 9.60 along b, and from 12.7 to 34.1 in the plane of a and c, with a mean of 18.8. Of the 15.4 that the ions add to the mean, 8.42 comes from the vibration at 49 cm⁻¹ (kinetic energy 79% Ca and 14% Sn). The polar vibrations' mean frequency, weighted by what each adds and taken over inverse squares, is 64 cm⁻¹.", "Optical vibrations at Γ, without the longitudinal shift, run from 22 to 885 cm⁻¹, and number 45. The lowest one's kinetic energy is 83% Ca and 16% O, and the highest one's 66% O and 33% Si. With the field that a long polar wave brings, the highest frequency in any direction is 942 cm⁻¹, and that vibration's kinetic energy is 57% O and 42% Si."]}, "run_times": {"this_calculation": ["Our DFT code, BLYP DFPT Γ-point phonons, permittivity and Born charges with their ground state (16 atoms, 45 k-points, further k-points of its own for the field's response): 20 s on 16 vCPUs (Intel Xeon)."]}}